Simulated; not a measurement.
{"material": "amorphous SiO₂/largely crystalline HfO₂ with an oxide layer of 75% Nb and 25% Ac", "family": "dipole layers between amorphous silica and largely crystalline hafnia", "design": {"dopant": "Ac", "codopant": "Nb", "share": 75}, "added_cations_1e14_per_cm2": {"Ac": 1.81, "Nb": 5.44}, "method": "Learned potentials made this structure. NEP89 quenched the two films, and PET-MAD relaxed them, and then, with every mass set to 25 u, melted the middle of the stack at 5000 K, held it at 3200 K for 4.5 ps, cooled it to 1400 K in 9 ps and then to 100 K, and relaxed it. r²SCAN at 500 eV (PAW, Γ point, dipole correction) then relaxed it for up to 12 steps, towards 0.12 eV/Å. Atoms tagged 0 stayed where the potentials put them, and those tagged 2 moved as one body. The undoped stacks' and crystalline oxides' values were calculated beforehand in the DFT code, with the same PAW files. A threshold shift is the vacuum step of a blank, which is the same stack with a layer of HfO₂, less this stack's.", "check_against_measurements": "This method missed its check: for six elements, differences between mean shifts were 0.32 V off, where 0.25 was allowed and predicting no change gives 0.44. That supports a large change's direction, and not its size. The other quantities are unchecked. No measured shift was compared for Ac. No measured shift was compared for Nb.", "limits": "There is no silicon channel, gate metal or fixed charge, and the layer was put at the interface by hand. The potentials have no explicit long-range electrostatics. PET-MAD's energies favour large dipoles more than r²SCAN's do, so it probably exaggerates differences between layers. The slab's free faces can set its gap. The melt's height is fixed by an assumed volume for each oxide, which the added thickness mostly repeats.", "note": "This is one small glass. Its step scatters from glass to glass by 0.6 to 1.2 V, depending on the layer, so only the mean of many is a prediction. A state's shares are as the DFT code divides it among the atoms, and another division would give other shares.", "zero_of_the_shifts": "The blank only adds HfO₂ to HfO₂, which should shift nothing, yet its vacuum step lies 0.26 ± 0.05 V from that of the stack with no layer, for an unknown cause. So the zero of these shifts is unsure by about that much, and those from the blank were mostly more negative than the measured ones. This layer's mean shift is negative from the blank and positive from the stack with no layer, so the calculation doesn't show which way it moves a threshold.", "threshold_shift_of_all_cells_V": {"mean": -0.181, "standard_error": 0.074, "cells": 128, "mean_from_the_stack_with_no_layer": 0.084}, "r2SCAN": {"vacuum_step_hafnia_less_silica_eV": -1.359, "slab_gap_eV": 3.297, "highest_filled_state_shares": {"Si": 0.0, "O": 0.95, "Hf": 0.05, "Nb": 0.0, "Ac": 0.0}, "lowest_empty_state_shares": {"Si": 0.02, "O": 0.31, "Hf": 0.0, "Nb": 0.67, "Ac": 0.0}, "threshold_shift_V": -0.733, "largest_force_left_eV_per_angstrom": 0.042, "dopants": {"Ac": {"effective_coordination_number": 6.33, "oxygen_bond_angstrom": 2.633, "share_of_its_oxygens_on_Si": 0.21, "share_of_its_oxygens_on_Hf": 0.57}, "Nb": {"effective_coordination_number": 4.65, "oxygen_bond_angstrom": 1.923, "share_of_its_oxygens_on_Si": 0.36, "share_of_its_oxygens_on_Hf": 0.4}}, "Si_O_Si_bridges": 43, "oxygens_on_one_Si": 10, "O_O_bonds": 0}, "structure_from_the_learned_potentials": {"cell_angstrom": [10.5, 10.5, 30.0], "elements": "Si O Si Si Si O O O O Si O O Si O O O O O Si O O Si O O Si Si O Si O Si O O O O Si O O Si O Si O O O Si Si O Si Si Si O Si O O O Si O O O O O O O O Si O O O O O Si O O O Hf Hf Hf Hf Hf Hf O Hf O Hf O O O O O Hf Hf O O O O Hf O O O Hf O O O O O Hf O O O O Hf Hf Hf Hf O O O O O O O O Hf O Hf O O O Hf O O O O Hf O O O O Hf O Hf O O Hf O O Nb O Nb Nb O O O Ac O O O Ac O O O O Nb O Nb O O Nb O O O", "tags": "11110110001110111110001100100110001001000111100100111100011001000011011112122121111121212221122221111212121121221211221111211221112211222222122211111111111111111111111111", "positions_angstrom": [[7.145, 6.636, 13.676], [9.118, 8.056, 10.631], [5.99, 3.896, 14.039], [2.694, 7.952, 9.488], [8.864, 7.868, 6.491], [10.137, 1.692, 12.016], [0.501, 4.119, 12.283], [5.533, 2.681, 6.828], [7.373, 4.471, 6.188], [2.384, 2.802, 9.044], [8.917, 0.981, 14.359], [9.195, 3.737, 10.41], [4.94, 5.565, 11.95], [10.433, 10.126, 8.719], [3.81, 7.861, 14.644], [8.324, 0.69, 9.905], [6.029, 6.693, 12.498], [3.303, 1.651, 9.823], [7.981, 7.587, 9.545], [9.747, 3.645, 5.54], [7.304, 3.575, 8.633], [9.928, 2.061, 5.92], [4.68, 3.86, 14.985], [9.941, 9.586, 12.698], [4.35, 5.27, 8.948], [6.373, 3.944, 7.339], [3.441, 9.421, 9.531], [0.784, 9.171, 7.707], [3.167, 4.187, 8.829], [1.195, 3.617, 13.673], [1.83, 4.736, 14.571], [6.188, 0.344, 5.81], [8.029, 0.079, 7.655], [1.421, 7.861, 8.393], [10.477, 3.08, 11.16], [2.064, 2.247, 7.581], [4.922, 0.519, 8.162], [2.372, 0.803, 13.73], [10.311, 8.581, 6.57], [8.949, 4.845, 6.321], [3.718, 6.763, 9.028], [7.009, 7.187, 15.204], [5.317, 4.099, 12.588], [8.49, 4.55, 9.199], [4.247, 0.339, 9.591], [1.906, 10.106, 7.024], [2.13, 1.106, 6.447], [7.06, 10.206, 10.458], [5.07, 1.144, 6.662], [5.334, 5.141, 7.68], [10.034, 0.606, 13.24], [7.109, 8.663, 19.104], [5.568, 0.354, 10.571], [7.865, 5.963, 9.749], [7.746, 10.481, 6.049], [3.649, 1.097, 5.864], [9.071, 6.394, 5.816], [5.103, 5.189, 10.38], [3.6, 1.203, 19.017], [9.815, 1.931, 7.549], [0.899, 1.515, 5.449], [3.363, 1.067, 14.973], [9.45, 4.824, 7.878], [9.256, 0.728, 8.488], [8.181, 7.773, 7.976], [7.981, 8.925, 5.61], [3.549, 6.228, 12.414], [7.538, 9.759, 11.959], [8.751, 1.072, 5.332], [8.756, 8.676, 12.096], [7.202, 5.028, 14.017], [1.057, 2.884, 9.972], [5.291, 9.081, 20.824], [7.084, 9.165, 24.239], [5.299, 7.646, 19.366], [8.834, 6.581, 23.14], [5.331, 1.329, 23.137], [3.695, 4.905, 20.526], [5.332, 6.579, 23.141], [4.245, 9.693, 16.669], [7.152, 4.864, 20.521], [3.57, 8.834, 19.031], [8.772, 2.276, 19.246], [4.339, 4.001, 18.745], [1.83, 10.46, 24.608], [1.805, 9.048, 20.832], [0.087, 5.172, 22.661], [3.286, 5.751, 16.609], [0.083, 9.168, 24.24], [1.832, 6.579, 23.144], [0.079, 10.422, 22.656], [1.991, 3.754, 20.28], [8.87, 9.026, 20.813], [3.58, 10.417, 22.653], [0.083, 3.916, 24.241], [7.084, 2.442, 22.849], [1.83, 2.766, 24.665], [5.468, 6.291, 20.916], [8.852, 7.569, 19.309], [1.846, 7.874, 17.08], [1.788, 6.26, 21.035], [8.834, 8.017, 24.667], [8.929, 3.752, 20.719], [5.332, 10.458, 24.61], [7.09, 10.128, 20.567], [0.084, 7.698, 22.849], [8.849, 6.28, 20.935], [5.359, 7.383, 17.301], [8.83, 10.458, 24.614], [3.562, 10.247, 20.544], [8.834, 1.33, 23.139], [3.583, 9.166, 24.238], [0.046, 10.175, 20.582], [1.832, 8.019, 24.668], [5.299, 1.059, 20.984], [7.288, 6.152, 18.824], [7.084, 10.416, 22.654], [3.582, 7.692, 22.852], [1.755, 1.089, 20.858], [5.027, 2.128, 17.146], [8.429, 7.44, 13.095], [5.476, 2.325, 19.325], [0.082, 2.45, 22.847], [1.595, 2.13, 18.953], [8.944, 7.43, 17.183], [7.083, 7.692, 22.85], [8.829, 5.208, 24.611], [1.865, 7.611, 19.413], [8.775, 1.966, 16.984], [8.833, 1.076, 20.99], [5.332, 2.766, 24.664], [3.579, 5.165, 22.658], [0.18, 4.85, 20.485], [7.138, 3.49, 18.984], [7.08, 5.166, 22.656], [3.582, 2.443, 22.85], [5.33, 5.207, 24.614], [3.581, 3.914, 24.241], [8.834, 2.767, 24.667], [1.83, 1.331, 23.136], [2.112, 2.328, 13.179], [5.333, 8.017, 24.664], [7.083, 3.914, 24.239], [1.832, 5.209, 24.62], [10.394, 0.93, 18.965], [4.171, 4.109, 16.798], [2.102, 7.861, 10.998], [8.655, 2.674, 15.353], [3.739, 7.77, 16.44], [8.684, 4.713, 16.266], [0.842, 0.438, 14.259], [2.445, 3.131, 17.181], [0.767, 5.122, 16.619], [3.523, 6.406, 19.204], [1.22, 7.667, 13.821], [5.412, 3.727, 20.897], [0.034, 9.484, 16.626], [1.772, 0.566, 17.303], [6.815, 8.716, 9.771], [0.076, 8.801, 18.937], [6.02, 4.894, 16.828], [3.605, 0.877, 16.82], [0.229, 6.216, 18.989], [2.636, 7.949, 12.867], [7.085, 0.978, 19.076], [0.012, 3.492, 18.718], [7.431, 6.081, 16.749], [6.906, 2.667, 14.588], [10.4, 3.18, 14.71], [2.835, 9.997, 12.891]]}, "structure_after_r2SCAN": {"cell_angstrom": [10.5, 10.5, 30.0], "elements": "Si O Si Si Si O O O O Si O O Si O O O O O Si O O Si O O Si Si O Si O Si O O O O Si O O Si O Si O O O Si Si O Si Si Si O Si O O O Si O O O O O O O O Si O O O O O Si O O O Hf Hf Hf Hf Hf Hf O Hf O Hf O O O O O Hf Hf O O O O Hf O O O Hf O O O O O Hf O O O O Hf Hf Hf Hf O O O O O O O O Hf O Hf O O O Hf O O O O Hf O O O O Hf O Hf O O Hf O O Nb O Nb Nb O O O Ac O O O Ac O O O O Nb O Nb O O Nb O O O", "tags": "11110110001110111110001100100110001001000111100100111100011001000011011112122121111121212221122221111212121121221211221111211221112211222222122211111111111111111111111111", "positions_angstrom": [[7.603, 6.582, 13.424], [9.26, 8.14, 10.46], [6.569, 3.867, 13.762], [2.707, 7.952, 9.486], [8.864, 7.868, 6.491], [10.281, 1.771, 11.98], [0.752, 4.161, 12.163], [5.533, 2.681, 6.828], [7.373, 4.471, 6.188], [2.384, 2.802, 9.044], [9.421, 0.893, 14.391], [9.219, 3.792, 10.44], [5.264, 5.569, 11.862], [10.433, 10.126, 8.719], [4.374, 7.989, 14.418], [8.339, 0.722, 9.898], [6.413, 6.67, 12.322], [3.307, 1.648, 9.829], [8.025, 7.599, 9.539], [9.747, 3.645, 5.54], [7.304, 3.575, 8.633], [9.928, 2.061, 5.92], [5.308, 3.94, 14.769], [10.248, 9.658, 12.461], [4.35, 5.27, 8.948], [6.373, 3.944, 7.339], [3.45, 9.425, 9.522], [0.784, 9.171, 7.707], [3.167, 4.187, 8.829], [1.625, 3.617, 13.44], [2.332, 4.736, 14.279], [6.188, 0.344, 5.81], [8.029, 0.079, 7.655], [1.421, 7.861, 8.393], [10.546, 3.152, 11.119], [2.064, 2.247, 7.581], [4.922, 0.519, 8.162], [2.828, 0.843, 13.444], [10.311, 8.581, 6.57], [8.949, 4.845, 6.321], [3.718, 6.763, 9.028], [7.428, 7.084, 14.955], [5.759, 4.091, 12.383], [8.494, 4.558, 9.203], [4.268, 0.337, 9.602], [1.906, 10.106, 7.024], [2.13, 1.106, 6.447], [7.113, 10.208, 10.484], [5.07, 1.144, 6.662], [5.334, 5.141, 7.68], [10.391, 0.62, 13.129], [7.817, 8.736, 18.846], [5.605, 0.337, 10.579], [7.912, 5.982, 9.768], [7.746, 10.481, 6.049], [3.649, 1.097, 5.864], [9.071, 6.394, 5.816], [5.21, 5.192, 10.296], [4.3, 1.254, 18.726], [9.815, 1.931, 7.549], [0.899, 1.515, 5.449], [3.845, 1.117, 14.667], [9.45, 4.824, 7.878], [9.256, 0.728, 8.488], [8.181, 7.773, 7.976], [7.981, 8.925, 5.61], [3.912, 6.283, 12.38], [7.726, 9.764, 11.944], [8.751, 1.072, 5.332], [9.019, 8.756, 11.945], [7.796, 4.974, 13.641], [1.024, 2.893, 9.874], [6.006, 9.147, 20.578], [7.809, 9.223, 23.974], [6.017, 7.71, 19.132], [9.559, 6.639, 22.875], [6.056, 1.387, 22.872], [4.385, 4.977, 20.266], [6.057, 6.636, 22.876], [4.93, 9.779, 16.389], [7.843, 4.918, 20.282], [4.301, 8.906, 18.765], [9.472, 2.354, 19.019], [4.983, 4.041, 18.511], [2.556, 10.518, 24.343], [2.52, 9.121, 20.553], [0.812, 5.23, 22.396], [3.95, 5.848, 16.299], [0.808, 9.226, 23.974], [2.557, 6.637, 22.879], [0.804, 10.48, 22.39], [2.683, 3.821, 20.036], [9.58, 9.084, 20.553], [4.305, 10.475, 22.388], [0.808, 3.973, 23.976], [7.808, 2.5, 22.584], [2.555, 2.824, 24.4], [6.167, 6.353, 20.678], [9.557, 7.627, 19.058], [2.563, 7.959, 16.898], [2.508, 6.327, 20.768], [9.559, 8.074, 24.402], [9.634, 3.824, 20.485], [6.057, 10.516, 24.345], [7.8, 10.191, 20.304], [0.808, 7.756, 22.584], [9.569, 6.347, 20.674], [6.062, 7.451, 17.062], [9.555, 10.516, 24.349], [4.277, 10.314, 20.267], [9.559, 1.388, 22.874], [4.308, 9.223, 23.973], [0.754, 10.239, 20.307], [2.557, 8.077, 24.403], [5.998, 1.129, 20.714], [7.935, 6.227, 18.615], [7.809, 10.473, 22.389], [4.307, 7.749, 22.587], [2.471, 1.154, 20.588], [5.676, 2.199, 16.85], [8.851, 7.462, 12.903], [6.165, 2.39, 19.058], [0.807, 2.508, 22.582], [2.289, 2.204, 18.689], [9.59, 7.399, 16.918], [7.808, 7.75, 22.585], [9.554, 5.266, 24.346], [2.573, 7.688, 19.138], [9.341, 2.079, 16.829], [9.548, 1.131, 20.735], [6.058, 2.824, 24.399], [4.304, 5.223, 22.393], [0.888, 4.917, 20.227], [7.831, 3.559, 18.755], [7.805, 5.224, 22.391], [4.306, 2.5, 22.585], [6.055, 5.265, 24.348], [4.306, 3.972, 23.976], [9.559, 2.824, 24.402], [2.555, 1.389, 22.871], [2.511, 2.343, 12.85], [6.058, 8.075, 24.399], [7.808, 3.972, 23.974], [2.557, 5.267, 24.355], [11.092, 1.007, 18.702], [4.779, 4.189, 16.566], [2.218, 7.822, 11.036], [9.175, 2.725, 15.188], [4.406, 7.833, 16.218], [9.225, 4.75, 15.98], [1.311, 0.448, 13.982], [3.086, 3.23, 16.938], [1.305, 5.256, 16.352], [4.241, 6.475, 18.937], [1.678, 7.852, 13.962], [6.104, 3.788, 20.641], [0.705, 9.592, 16.325], [2.458, 0.659, 17.044], [6.854, 8.706, 9.826], [0.76, 8.862, 18.678], [6.645, 4.898, 16.667], [4.271, 0.95, 16.51], [0.939, 6.285, 18.733], [2.997, 7.995, 12.815], [7.781, 1.047, 18.829], [0.699, 3.574, 18.472], [7.995, 6.141, 16.546], [7.47, 2.626, 14.28], [10.938, 3.113, 14.547], [3.273, 10.005, 12.629]]}, "run_times": ["melt and quench of 2 cells with the learned potential PET-MAD, 64 runs (170 atoms): 3,037 to 6,193 s each on 4 vCPUs (AMD EPYC, Intel Xeon).", "r²SCAN relaxation, 128 runs (170 atoms): 350 to 2,711 s each on 16 vCPUs (AMD EPYC, Intel Xeon).", "HSE06 single point, 4 runs (170 atoms): 1,071 to 3,193 s each on 16 vCPUs (AMD EPYC, Intel Xeon)."]}